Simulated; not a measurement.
{"formula": "MgMn2O4", "space_group": "I4_1/amd", "property": "relaxed structure and formation energy", "method": {"name": "r²SCAN+U (U = 1.7 eV on Mn)", "program": "dft", "known_error": "On oxides and halides with a U in our tests, it missed measured formation enthalpies by 0.03 eV per atom and volumes by 1% on average. Its competing phases and elements may have used any of our builds. Put on one zero, their energies agreed within 0.13 meV per atom in nine of ten, but about one magnetic run in fifty ended in another state."}, "notes": ["A learned potential took the relaxation's first steps, and DFT finished it. No distortion of lower symmetry was looked for, except any that an order of spins or orbitals brings, so the crystal may be unstable against one.", "The hull is built from a list of measured and predicted phases of these elements, in the same method. Most of those were relaxed by a learned potential and then loosely by DFT, which in a few left the potential's cell as it was.", "The energies of the metals with a U, and of O₂, F₂ and Cl₂, each have a shift that is fitted to measured formation enthalpies.", "The formation energy is relative to hcp Mg, Mn's fitted energy and O₂'s fitted energy.", "In our tests on oxides, the gap in r²SCAN with a U missed measured ones by 0.5 eV on average, and was about as often too wide as too narrow.", "r²SCAN+U can choose the wrong magnetic order, or give one to a crystal that really has none."], "caution": "Some of these results are doubtful; see the notes after them.", "structure": {"origin_choice": 2, "cell": {"a": 5.727, "c": 9.332}, "sites": [["Mg", "4a", 0, 0.75, 0.125], ["Mn", "8d", 0, 0, 0.5], ["O", "16h", 0, 0.0243, 0.2538]], "relaxed_in": "r²SCAN+U (U = 1.7 eV on Mn)", "before_relaxation": {"source": "a measured one from the Crystallography Open Database", "space_group": "I4_1/amd", "origin_choice": 2, "cell": {"a": 5.727, "c": 9.284}, "sites": [["Mg", "4a", 0, 0.75, 0.125], ["Mn", "8d", 0, 0, 0.5], ["O", "16h", 0, 0.003, 0.252]]}}, "values": {"formation_energy_eV_per_atom": -2.335, "energy_above_hull_meV_per_atom": 0, "band_gap_eV": 1.68, "gap_is_direct": false, "least_direct_gap_eV": 1.75, "density_g_per_cm3": 4.3, "volume_Å3_per_atom": 10.93, "magnetic_order": "antiferromagnetic", "kind_of_order_is_decided_in_this_method": true, "net_moment_μB_per_formula_unit": 0.0, "dimensions_of_bonding": 3, "is_polar": false, "nearest_neighbours_Å": {"Mn–O": 1.93, "Mg–O": 1.98}, "neighbours": {"Mg": "4 O at 1.98 Å [MgO₄ tetrahedron, angles 105 to 112°]", "Mn": "6 O (4 at 1.93 and 2 at 2.30 Å) [MnO₆ octahedron, uneven bonds, angles 84 to 96°]", "O": "3 Mn (2 at 1.93 and 1 at 2.30 Å) and 1 Mg at 1.98 Å"}, "shortest_distances_of_other_pairs_Å": {"Mn–Mn": 2.86, "Mg–Mn": 3.41, "Mg–Mg": 3.69}, "lowest_mixture_of_other_formulas": [{"formula": "MgMn5O8", "space_group": "I-4m2", "share_of_atoms": 0.667, "formation_energy_eV_per_atom": -2.196, "structure_is_from": "the Materials Project"}, {"formula": "Mg2MnO4", "space_group": "P4_122", "share_of_atoms": 0.333, "formation_energy_eV_per_atom": -2.598, "structure_is_by_analogy": true}], "energy_above_that_mixture_meV_per_atom": -5}, "measured": ["Measured at an unlisted temperature: a = 5.727 Å and c = 9.284 Å (Journal of Scientific and Industrial Research of India B 19, 415, 1960; COD 1528844). The relaxed volume is 0.5% larger. In the measured cell, the relaxed fractional coordinates put every atom within 0.13 Å of its measured place. One Mg atom's 4 nearest O in the measured crystal lie at a mean of 1.87 Å, and in the relaxed one the same atoms lie at a mean of 1.98 Å. Either the calculation or the measurement may be at fault, since published coordinates are often much less sure than the cell.", "The measured bulk modulus is 156 GPa, with Mn on about a fifth of the tetrahedral sites, by x-ray diffraction under pressure, on a powder (Malavasi et al., arXiv:cond-mat/0408559, 2004).", "Measured on MgMn2O4 (phase not stated): saturation moment per atom 0.029 μB (4.2 K, approximate).", "Measured: volume 10.88 Å³/atom (diffraction)."], "notes_on_the_results": {"notes": ["Through its 4 O, Mg shares corners with 12 Mn. Through its 6 O, Mn shares edges with 6 Mn, and corners with 6 Mg.", "Another structure of this formula, one from the Materials Project in space group Cm, lies 19 meV per atom above the crystal.", "The relaxed crystal is itself among the listed phases, one from the Materials Project, and the Materials Project or the COD lists a sample in its space group.", "In its magnetic order, a distortion strains the crystal by up to 0.3%, which is averaged out in the structure that is given.", "Occupations of the d shells' natural orbitals, out of 1 for each spin, with U = 1.7 eV on Mn: Mn, majority 1.00 × 2, 0.99, 0.98, 0.45 and minority 0.26, 0.14, 0.09, 0.07 × 2.", "The electrons with a U may settle in several states, and this is the lowest that a search found in this cell.", "The band gap is indirect, from a point near k = (0.29, 0.29, 0.4) to a point near k = (0.5, 0.5, 0.42). The least direct gap lies at a point near k = (0.47, 0.47, 0.52). Here k is in the reciprocal axes of the conventional cell."]}, "run_times": {"relaxation_and_ground_state": ["r²SCAN+U single point, 15 runs (spin-polarised): from 6 s (14 atoms, 32 k-points, light settings) to 39 s (28 atoms, 32 k-points, light settings) on 4 vCPUs, summing to 5.4 min.", "r²SCAN+U search for the lowest filling of the orbitals, 2 runs (14 atoms, 16 k-points, spin-polarised, light settings): 11 to 15 s each on 4 vCPUs (Intel Xeon).", "r²SCAN+U relaxation, 2 runs (14 atoms, 75 k-points, spin-polarised, 5 steps): 14 s each on 4 vCPUs (Intel Xeon 6975P-C).", "r²SCAN+U single point with band energies, 2 runs (14 atoms, 245 k-points, spin-polarised): 31 s (bands at 137 k-points) and 50 s (bands at 75 k-points) on 4 vCPUs (Intel Xeon).", "r²SCAN+U single point with band energies (14 atoms, 245 k-points, bands at 40 k-points, spin-polarised): 7 s on 16 vCPUs (AMD EPYC).", "Together these used 33 vCPU-minutes."]}}